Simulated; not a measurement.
{"material": "amorphous SiO₂/largely crystalline HfO₂ with an oxide layer of 50% Ba and 50% Tl, at 10.9×10¹⁴ cations/cm²", "family": "thinner and thicker dipole layers between amorphous silica and largely crystalline hafnia", "design": {"dopant": "Tl", "codopant": "Ba", "share": 50, "cations": 12}, "added_cations_1e14_per_cm2": {"Ba": 5.44, "Tl": 5.44}, "method": "Learned potentials made this structure. NEP89 quenched the two films, and PET-MAD relaxed them, and then, with every mass set to 25 u, melted the middle of the stack at 5000 K, held it at 3200 K for 4.5 ps, cooled it to 1400 K in 9 ps and then to 100 K, and relaxed it. r²SCAN at 500 eV (PAW, Γ point, dipole correction) then relaxed it for up to 12 steps, towards 0.12 eV/Å. Atoms tagged 0 stayed where the potentials put them, and those tagged 2 moved as one body. The undoped stacks' and crystalline oxides' values were calculated beforehand in the DFT code, with the same PAW files. A threshold shift is the vacuum step of a blank, which is the same stack with a layer of HfO₂, less this stack's. The blank's layer has as many cations as this one. What HSE06 adds to the blank is taken from a blank with eight. No cell was tested for whether bonds still join the silica to the hafnia.", "check_against_measurements": "At this dose the method failed its check. With La, Al and Y, mean shifts from the blank were 0.37 V off, where predicting no shift gives 0.29, though the three came out in the measured order. From the stack with no layer, which wasn't the check's zero, they were 0.20 V off. The measured values were interpolated or scaled from other doses, and the other elements and quantities are unchecked at this one. No measured shift was compared for Ba. No measured shift was compared for Tl.", "limits": "There is no silicon channel, gate metal or fixed charge, and the layer was put at the interface by hand. The potentials have no explicit long-range electrostatics. PET-MAD's energies favour large dipoles more than r²SCAN's do, so it probably exaggerates differences between layers. The slab's free faces can set its gap. The melt's height is fixed by an assumed volume for each oxide, which the added thickness mostly repeats.", "note": "This is one small glass. Its step scatters from glass to glass by 0.6 to 1.2 V, depending on the layer, so only the mean of many is a prediction. A state's shares are as the DFT code divides it among the atoms, and another division would give other shares.", "zero_of_the_shifts": "The blank only adds HfO₂ to HfO₂, which should shift nothing, yet its vacuum step lies 0.41 ± 0.05 V from that of the stack with no layer, for an unknown cause. So the zero of these shifts is unsure by about that much, and those from the blank were mostly more negative than the measured ones.", "threshold_shift_of_all_cells_V": {"mean": -1.543, "standard_error": 0.081, "cells": 124, "mean_from_the_stack_with_no_layer": -1.138}, "r2SCAN": {"vacuum_step_hafnia_less_silica_eV": -0.253, "slab_gap_eV": 2.608, "highest_filled_state_shares": {"O": 0.92, "Si": 0.0, "Hf": 0.04, "Ba": 0.03, "Tl": 0.02}, "lowest_empty_state_shares": {"O": 0.28, "Si": 0.02, "Hf": 0.0, "Ba": 0.09, "Tl": 0.6}, "threshold_shift_V": -1.54, "largest_force_left_eV_per_angstrom": 0.159, "dopants": {"Ba": {"effective_coordination_number": 4.95, "oxygen_bond_angstrom": 2.646, "share_of_its_oxygens_on_Si": 0.27, "share_of_its_oxygens_on_Hf": 0.68}, "Tl": {"effective_coordination_number": 2.45, "oxygen_bond_angstrom": 2.433, "share_of_its_oxygens_on_Si": 0.58, "share_of_its_oxygens_on_Hf": 0.33}}, "Si_O_Si_bridges": 45, "oxygens_on_one_Si": 6, "O_O_bonds": 0}, "structure_from_the_learned_potentials": {"cell_angstrom": [10.5, 10.5, 31.0], "elements": "O O O O O O Si Si Si O O O Si O Si Si Si Si O O O O O Si O O O Si O O Si O O O Si O O O Si O O Si O O O O O Si Si O Si O O O O O Si O O Si O Si O Si Si Si O O Si O O O O Hf Hf O Hf Hf O O Hf O O O Hf O O O O O O O Hf O Hf O O O O O Hf Hf O O O Hf Hf Hf O Hf O Hf O O O Hf O Hf O O O O O Hf O O O O O Hf O O Hf O Hf O O O Hf O O Hf Hf O Ba O Tl Ba Tl O O Tl O Tl Ba Ba O O O Tl Tl Ba O Ba O", "tags": "110011000000110100011000011101011011011011000001000010111000010101010111122221121222212121222121212221222112111121121212212111122212111111112212111111111111111111111", "positions_angstrom": [[9.456, 4.464, 12.47], [3.222, 5.457, 10.848], [2.245, 6.961, 6.016], [9.739, 0.756, 5.229], [0.579, 1.281, 11.172], [4.336, 0.389, 10.294], [4.377, 3.445, 6.797], [8.325, 4.834, 6.577], [2.793, 5.748, 6.944], [3.972, 4.904, 6.165], [1.731, 2.239, 8.867], [9.006, 8.667, 5.557], [3.65, 0.258, 13.838], [2.829, 7.119, 12.879], [6.05, 4.673, 8.805], [7.737, 0.31, 11.704], [5.438, 9.182, 6.633], [8.047, 7.608, 6.354], [8.058, 1.578, 7.0], [2.771, 2.438, 11.213], [3.562, 7.979, 10.54], [2.16, 9.079, 7.766], [0.265, 2.458, 6.806], [9.608, 6.411, 8.588], [4.755, 3.789, 8.357], [7.113, 4.034, 9.879], [0.841, 6.157, 11.692], [0.297, 10.175, 11.228], [3.973, 8.956, 5.958], [6.661, 4.121, 12.609], [6.451, 1.424, 6.877], [6.858, 10.174, 10.428], [2.302, 4.5, 13.24], [10.213, 9.863, 7.436], [10.215, 5.09, 11.224], [0.544, 3.821, 10.559], [1.187, 9.284, 5.358], [5.45, 6.038, 9.549], [4.195, 1.68, 11.3], [9.506, 5.06, 7.69], [9.377, 5.943, 10.117], [2.318, 5.704, 12.214], [5.422, 9.258, 8.276], [1.712, 4.614, 7.416], [3.032, 2.526, 6.683], [6.487, 8.022, 6.227], [5.645, 2.652, 6.165], [3.888, 6.504, 9.786], [9.346, 2.083, 6.139], [3.34, 6.514, 8.256], [2.411, 8.58, 6.23], [6.914, 4.845, 7.424], [7.125, 10.341, 13.106], [8.411, 7.38, 7.963], [0.398, 9.577, 9.784], [9.266, 10.138, 11.74], [1.392, 2.475, 10.391], [0.404, 7.352, 8.359], [8.251, 6.157, 5.64], [1.647, 2.975, 7.438], [6.047, 0.08, 6.074], [2.856, 8.469, 11.973], [5.942, 1.275, 8.41], [6.815, 3.241, 11.281], [10.173, 9.781, 5.815], [5.637, 10.488, 9.354], [8.738, 3.546, 5.656], [3.849, 9.447, 12.792], [0.667, 8.96, 8.38], [5.332, 2.704, 10.918], [1.419, 9.274, 11.995], [2.151, 0.695, 14.14], [9.09, 6.887, 22.034], [2.085, 4.381, 24.239], [9.082, 4.374, 24.245], [0.333, 0.239, 23.947], [0.338, 6.964, 25.34], [7.481, 8.265, 21.654], [7.128, 9.398, 19.995], [7.336, 5.49, 23.96], [7.466, 3.459, 18.132], [7.336, 0.241, 23.954], [5.587, 5.82, 25.771], [0.317, 2.961, 23.756], [3.834, 1.711, 25.34], [1.863, 7.022, 21.49], [2.083, 0.571, 25.757], [2.171, 4.125, 22.103], [5.582, 3.009, 25.724], [2.056, 9.467, 22.116], [2.093, 8.264, 25.703], [3.852, 8.213, 23.752], [0.329, 1.712, 25.339], [0.348, 4.476, 20.32], [3.843, 6.966, 25.339], [5.833, 5.019, 18.344], [9.089, 8.261, 25.717], [5.526, 10.272, 17.892], [2.089, 5.824, 25.763], [2.076, 3.011, 25.706], [5.588, 9.626, 24.235], [0.168, 8.192, 21.502], [9.085, 0.566, 25.765], [3.838, 0.241, 23.945], [5.593, 8.262, 25.715], [7.386, 2.608, 21.632], [5.565, 0.25, 19.826], [5.588, 4.375, 24.248], [7.054, 6.65, 20.461], [3.901, 2.672, 21.644], [7.434, 4.085, 20.246], [5.61, 5.184, 20.305], [5.58, 0.566, 25.763], [6.893, 1.813, 19.423], [0.758, 9.443, 19.873], [7.332, 1.712, 25.347], [3.854, 4.04, 20.107], [9.084, 9.625, 24.238], [5.655, 1.482, 21.714], [9.091, 5.819, 25.769], [3.842, 2.962, 23.759], [9.098, 9.455, 22.059], [3.84, 5.488, 23.955], [2.139, 0.322, 20.459], [6.305, 3.016, 16.575], [5.57, 4.096, 22.093], [2.116, 1.618, 21.992], [9.076, 3.009, 25.723], [7.33, 2.959, 23.762], [2.086, 9.63, 24.232], [3.774, 9.451, 20.085], [0.334, 5.487, 23.954], [3.691, 8.223, 21.639], [9.121, 1.701, 21.412], [0.344, 2.823, 21.595], [9.086, 4.132, 22.147], [9.899, 7.25, 19.779], [8.789, 5.076, 18.332], [2.313, 5.405, 20.401], [4.191, 6.575, 20.623], [0.332, 8.212, 23.754], [7.34, 6.966, 25.346], [9.015, 5.515, 20.487], [7.342, 8.21, 23.757], [9.161, 0.332, 19.122], [0.827, 1.789, 19.788], [6.151, 8.198, 12.58], [0.689, 2.647, 13.591], [7.985, 5.378, 13.989], [8.925, 2.318, 17.382], [7.814, 1.929, 11.474], [4.153, 3.503, 17.431], [4.399, 1.4, 12.888], [9.539, 8.656, 14.588], [0.749, 7.835, 17.856], [6.952, 0.714, 15.831], [1.969, 5.737, 18.508], [5.57, 9.009, 22.11], [8.889, 8.93, 16.738], [3.357, 10.406, 17.12], [4.728, 3.893, 14.134], [0.542, 3.604, 17.909], [3.785, 1.444, 19.912], [7.101, 7.58, 17.962], [4.562, 10.496, 15.125]]}, "structure_after_r2SCAN": {"cell_angstrom": [10.5, 10.5, 31.0], "elements": "O O O O O O Si Si Si O O O Si O Si Si Si Si O O O O O Si O O O Si O O Si O O O Si O O O Si O O Si O O O O O Si Si O Si O O O O O Si O O Si O Si O Si Si Si O O Si O O O O Hf Hf O Hf Hf O O Hf O O O Hf O O O O O O O Hf O Hf O O O O O Hf Hf O O O Hf Hf Hf O Hf O Hf O O O Hf O Hf O O O O O Hf O O O O O Hf O O Hf O Hf O O O Hf O O Hf Hf O Ba O Tl Ba Tl O O Tl O Tl Ba Ba O O O Tl Tl Ba O Ba O", "tags": "110011000000110100011000011101011011011011000001000010111000010101010111122221121222212121222121212221222112111121121212212111122212111111112212111111111111111111111", "positions_angstrom": [[9.62, 4.542, 12.534], [3.34, 5.436, 10.864], [2.245, 6.961, 6.016], [9.739, 0.756, 5.229], [0.684, 1.263, 11.218], [4.37, 0.399, 10.294], [4.377, 3.445, 6.797], [8.325, 4.834, 6.577], [2.793, 5.748, 6.944], [3.972, 4.904, 6.165], [1.731, 2.239, 8.867], [9.006, 8.667, 5.557], [3.719, 0.246, 13.79], [2.91, 7.122, 12.871], [6.05, 4.673, 8.805], [7.781, 0.286, 11.658], [5.438, 9.182, 6.633], [8.047, 7.608, 6.354], [8.058, 1.578, 7.0], [2.854, 2.474, 11.181], [3.546, 7.968, 10.493], [2.16, 9.079, 7.766], [0.265, 2.458, 6.806], [9.608, 6.411, 8.588], [4.755, 3.789, 8.357], [7.14, 4.036, 9.848], [0.964, 6.189, 11.575], [0.35, 10.165, 11.231], [3.973, 8.956, 5.958], [6.873, 4.049, 12.599], [6.451, 1.424, 6.877], [6.901, 10.178, 10.39], [2.298, 4.532, 13.239], [10.213, 9.863, 7.436], [10.309, 5.111, 11.225], [0.588, 3.804, 10.577], [1.187, 9.284, 5.358], [5.481, 6.053, 9.508], [4.263, 1.693, 11.297], [9.506, 5.06, 7.69], [9.427, 5.926, 10.117], [2.395, 5.713, 12.194], [5.422, 9.258, 8.276], [1.712, 4.614, 7.416], [3.032, 2.526, 6.683], [6.487, 8.022, 6.227], [5.645, 2.652, 6.165], [3.924, 6.506, 9.775], [9.346, 2.083, 6.139], [3.34, 6.514, 8.256], [2.411, 8.58, 6.23], [6.914, 4.845, 7.424], [7.213, 10.416, 13.105], [8.411, 7.38, 7.963], [0.477, 9.631, 9.765], [9.31, 10.114, 11.693], [1.451, 2.471, 10.408], [0.404, 7.352, 8.359], [8.251, 6.157, 5.64], [1.647, 2.975, 7.438], [6.047, 0.08, 6.074], [2.893, 8.454, 11.936], [5.942, 1.275, 8.41], [6.924, 3.208, 11.246], [10.173, 9.781, 5.815], [5.662, 10.481, 9.358], [8.738, 3.546, 5.656], [3.871, 9.477, 12.706], [0.667, 8.96, 8.38], [5.424, 2.69, 10.93], [1.44, 9.229, 11.994], [2.258, 0.699, 14.201], [9.226, 7.32, 21.775], [2.204, 4.817, 23.984], [9.201, 4.81, 23.99], [0.452, 0.675, 23.692], [0.457, 7.4, 25.085], [7.612, 8.702, 21.413], [7.274, 9.83, 19.755], [7.455, 5.926, 23.705], [7.545, 3.884, 17.868], [7.455, 0.677, 23.699], [5.706, 6.256, 25.516], [0.436, 3.397, 23.501], [3.953, 2.147, 25.085], [1.975, 7.476, 21.216], [2.202, 1.007, 25.502], [2.291, 4.573, 21.834], [5.7, 3.445, 25.469], [2.171, 9.912, 21.853], [2.212, 8.7, 25.448], [3.971, 8.649, 23.496], [0.448, 2.148, 25.084], [0.462, 4.938, 20.059], [3.962, 7.402, 25.084], [5.933, 5.442, 18.095], [9.207, 8.697, 25.462], [5.66, 10.677, 17.713], [2.208, 6.26, 25.508], [2.195, 3.447, 25.451], [5.707, 10.062, 23.98], [0.285, 8.641, 21.241], [9.203, 1.002, 25.51], [3.956, 0.677, 23.69], [5.712, 8.698, 25.46], [7.516, 3.066, 21.397], [5.702, 0.668, 19.673], [5.706, 4.811, 23.992], [7.156, 7.081, 20.236], [4.008, 3.115, 21.401], [7.54, 4.518, 19.984], [5.725, 5.62, 20.068], [5.698, 1.002, 25.508], [7.004, 2.235, 19.151], [0.88, 9.884, 19.605], [7.451, 2.148, 25.092], [3.964, 4.477, 19.839], [9.202, 10.061, 23.983], [5.783, 1.933, 21.471], [9.21, 6.255, 25.514], [3.961, 3.398, 23.503], [9.222, 9.895, 21.798], [3.959, 5.924, 23.7], [2.247, 0.773, 20.209], [6.38, 3.435, 16.301], [5.684, 4.54, 21.837], [2.221, 2.062, 21.744], [9.194, 3.445, 25.468], [7.449, 3.395, 23.507], [2.205, 10.066, 23.976], [3.893, 9.883, 19.831], [0.453, 5.923, 23.699], [3.801, 8.664, 21.392], [9.24, 2.151, 21.15], [0.46, 3.276, 21.34], [9.194, 4.574, 21.882], [9.956, 7.722, 19.504], [8.892, 5.485, 18.07], [2.431, 5.858, 20.151], [4.309, 7.01, 20.391], [0.451, 8.648, 23.499], [7.459, 7.402, 25.091], [9.115, 5.958, 20.23], [7.461, 8.646, 23.502], [9.287, 0.78, 18.894], [0.948, 2.255, 19.53], [5.95, 8.475, 13.757], [0.765, 2.655, 13.649], [8.082, 5.389, 14.049], [9.006, 2.755, 17.081], [7.923, 1.899, 11.378], [4.182, 3.992, 17.291], [4.45, 1.416, 12.886], [9.402, 8.702, 14.391], [0.794, 8.254, 17.58], [7.08, 1.075, 15.706], [2.094, 6.208, 18.252], [5.687, 9.49, 21.826], [8.834, 9.452, 16.45], [3.497, 10.678, 17.079], [4.88, 4.108, 14.041], [0.61, 4.097, 17.644], [3.912, 1.876, 19.679], [7.13, 8.051, 17.772], [4.723, 10.31, 14.973]]}, "run_times": ["melt and quench of 2 cells with the learned potential PET-MAD, 64 runs (165 atoms): 3,746 to 5,618 s each on 4 vCPUs (AMD EPYC).", "r²SCAN relaxation, 124 runs (165 atoms): 135 to 843 s each on 16 vCPUs (AMD EPYC, Intel Xeon).", "HSE06 single point, 4 runs (165 atoms): 507 to 550 s each on 16 vCPUs (AMD EPYC)."]}